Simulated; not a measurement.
{"material": "Pb on diamond(110)", "family": "contacts to diamond", "design": {"semiconductor": "diamond", "face": "(110)", "contact": "Pb", "termination": null}, "name": "Pb on diamond(110)", "semiconductor": "diamond", "semiconductor_face": "(110)", "contact": "Pb", "contact_structure": "fcc", "contact_space_group": "Fm-3m", "spin": "none, so any magnetic order is left out", "terminating_element": null, "segregated_element": null, "method": "Periodic cells of alternating semiconductor and contact, each with two interfaces and its own orientation of the contact, which takes the strain. The learned potential PET-MAD chose each cell's endings and arrangement. Our DFT code then relaxed all but the semiconductor's middle in r²SCAN (PAW, 480 eV). A barrier joins r²SCAN's Fermi level to the bulk's HSE06 band edges through the electrostatic potential in that middle, with spin–orbit coupling in the valence edge. It and the interface energy are means of the cell's two interfaces. The interface energy is against the bulk semiconductor and the strained contact, whose strain energy is the learned potential's, at the chemical potentials given, which are in the middle of any range that is left free, and against the pure element for any added atoms. That with no reservoir has each cell at the potentials that favour it least, of those that the two crystals allow. A relaxation has settled once its forces are under 0.12 eV/Å and the next step promises under 0.03 eV, or once they are under 0.35 eV/Å and two steps have gained under 0.03 eV.", "check_against_measurements": {"summary": "This method failed its comparison with measurements on such contacts. Against published hole barriers of 38 contacts on bare or terminated diamond, it was 0.62 eV off (root mean square), and 0.31 eV too high on average. The difference between two contacts or terminations was 0.66 eV off, which ties with the 0.67 eV of predicting none. Compounds and interface energies are unchecked. That comparison came before terminated faces were made to keep their order, and a rerun of most of those cases was no better. The calculated gap is 5.30 eV, against a measured 5.47 (as quoted by Baumann and Nemanich, Journal of Applied Physics 83, 2072, 1998). So these values are this method's, and aren't known to be a real contact's.", "properties": {}}, "notes": ["every interface is clean and at 0 K; the search lets the outer 3 to 4 Å of each crystal mix, which for a reactive metal can take up most or all of the contact, as that may be only 11 Å thick", "the search is short and can miss the lowest arrangement, and the barriers have no image lowering or band bending", "the k-mesh is shifted to leave out the zone's centre, so states at a band's very edge aren't sampled; a negative barrier means that the Fermi level lies in the band, and its size is rough", "VASP supplied the band edges' small steps from the k-mesh to the true extrema, and the spin–orbit shift"], "electron_barrier_eV": 4.02, "hole_barrier_eV": 1.28, "hse06_band_gap_eV": 5.3, "interface_energy_J_per_m2": 4.3, "interface_energy_with_no_reservoir_J_per_m2": 4.3, "values_are": "means over the cells", "cells_without_a_result": 0, "barrier_standard_error_eV": 0.08, "barrier_standard_error_is": "from the 0.14 eV by which such a contact's cells usually scatter", "chemical_potentials_against_the_elements_eV": {"C": 0.0, "Pb": 0.0}, "cells": [{"contact_face": "(110)", "contact_strains_percent": [0.8, 0.8], "area_angstrom2": 35.9, "formula": "C96Pb16", "electron_barrier_eV": 4.08, "hole_barrier_eV": 1.22, "interface_energy_J_per_m2": 4.17, "k_mesh": [6, 6, 1], "largest_force_eV_per_angstrom": 0.253, "relaxation_settled": true, "thickest_mixed_layer_angstrom": 0.0, "contact_atoms": 16, "contact_atoms_over_3.6_angstrom_from_the_semiconductors": 10, "structure_from_the_learned_potential": {"lattice_angstrom": [[5.035, 3.561, 0.0], [-5.035, 3.561, 0.0], [0.49, -1.636, 29.639]], "species": ["Pb", "Pb", "Pb", "C", "C", "C", "C", "C", "C", "C", "C", "C", "C", "C", "C", "C", "C", "C", "C", "C", "C", "C", "C", "C", "C", "C", "C", "C", "C", "C", "C", "C", "C", "C", "C", "C", "C", "C", "C", "C", "C", "C", "C", "C", "C", "C", "C", "C", "C", "C", "C", "C", "C", "C", "C", "C", "C", "C", "C", "C", "C", "C", "C", "C", "C", "C", "C", "C", "C", "C", "C", "C", "C", "C", "C", "C", "C", "C", "C", "C", "C", "C", "C", "C", "C", "C", "C", "C", "C", "C", "C", "C", "C", "C", "C", "C", "C", "C", "C", "Pb", "Pb", "Pb", "Pb", "Pb", "Pb", "Pb", "Pb", "Pb", "Pb", "Pb", "Pb", "Pb"], "cartesian_positions_angstrom": [[-3.398, 3.927, -8.79], [0.065, 4.129, -8.756], [3.407, 3.931, -8.731], [1.268, 1.819, -6.918], [-0.0, 2.619, -6.916], [-1.276, 1.833, -6.91], [-2.542, 2.634, -6.907], [2.536, 2.617, -6.901], [-1.242, 5.375, -6.876], [1.242, 5.381, -6.873], [-0.002, 6.18, -6.849], [-2.526, 3.572, -5.68], [1.252, 4.42, -5.678], [2.525, 3.57, -5.682], [-0.003, 0.035, -5.683], [3.772, 4.455, -5.673], [-0.001, 3.546, -5.675], [-1.252, 4.421, -5.68], [-3.775, 4.452, -5.674], [1.259, 5.333, -4.408], [-1.264, 1.782, -4.403], [-1.252, 5.334, -4.407], [1.268, 1.78, -4.403], [-2.524, 2.669, -4.406], [2.527, 2.669, -4.408], [0.003, 2.66, -4.401], [0.004, 6.23, -4.409], [-2.518, 3.561, -3.147], [1.259, 4.451, -3.147], [0.0, 0.0, -3.147], [-1.259, 4.451, -3.147], [0.0, 3.561, -3.147], [-1.259, 0.89, -3.147], [2.518, 3.561, -3.147], [1.259, 0.89, -3.147], [-1.259, 5.341, -1.888], [-2.518, 2.67, -1.888], [1.259, 1.78, -1.888], [0.0, 6.231, -1.888], [1.259, 5.341, -1.888], [0.0, 2.67, -1.888], [-1.259, 1.78, -1.888], [2.518, 2.67, -1.888], [0.0, 0.0, -0.629], [-1.259, 4.451, -0.629], [2.518, 3.561, -0.629], [1.259, 0.89, -0.629], [-2.518, 3.561, -0.629], [1.259, 4.451, -0.629], [0.0, 3.561, -0.629], [-1.259, 0.89, -0.629], [1.259, 1.78, 0.629], [0.0, 6.231, 0.629], [-1.259, 1.78, 0.629], [2.518, 2.67, 0.629], [-1.259, 5.341, 0.629], [-2.518, 2.67, 0.629], [1.259, 5.341, 0.629], [0.0, 2.67, 0.629], [2.518, 3.561, 1.888], [1.259, 0.89, 1.888], [0.0, 3.561, 1.888], [-1.259, 0.89, 1.888], [0.0, 0.0, 1.888], [-1.259, 4.451, 1.888], [-2.518, 3.561, 1.888], [1.259, 4.451, 1.888], [-1.259, 1.78, 3.147], [2.518, 2.67, 3.147], [1.259, 5.341, 3.147], [0.0, 2.67, 3.147], [1.259, 1.78, 3.147], [0.0, 6.231, 3.147], [-1.259, 5.341, 3.147], [-2.518, 2.67, 3.147], [1.265, 4.45, 4.4], [-2.519, 3.563, 4.403], [-1.261, 4.45, 4.404], [-3.779, 4.452, 4.404], [3.779, 4.446, 4.397], [0.001, -0.002, 4.401], [2.52, 3.561, 4.403], [0.002, 3.571, 4.4], [-0.0, 6.202, 5.67], [-2.522, 2.643, 5.67], [1.256, 5.339, 5.667], [-1.267, 5.35, 5.674], [-1.252, 1.791, 5.667], [1.256, 1.821, 5.674], [2.523, 2.671, 5.671], [-0.007, 2.676, 5.665], [0.017, 0.035, 6.865], [-3.783, 4.407, 6.841], [3.803, 4.413, 6.896], [-2.541, 3.596, 6.873], [2.535, 3.613, 6.904], [-1.282, 4.404, 6.898], [-0.009, 3.613, 6.902], [1.263, 4.409, 6.908], [-0.28, 2.132, 8.736], [-2.103, 5.718, 8.75], [1.314, 5.92, 8.766], [-1.171, 3.982, 11.456], [3.769, 4.01, 11.426], [1.306, 2.162, 13.034], [1.283, 5.781, 13.026], [-1.213, 3.938, 14.801], [3.796, 3.969, 14.767], [1.336, 2.165, 16.543], [1.237, 5.726, 16.542], [-1.217, 3.856, 18.21], [3.803, 4.001, 18.092]]}, "structure_relaxed_in_r2scan": {"lattice_angstrom": [[5.035, 3.561, 0.0], [-5.035, 3.561, 0.0], [0.584, -1.787, 29.668]], "species": ["Pb", "Pb", "Pb", "C", "C", "C", "C", "C", "C", "C", "C", "C", "C", "C", "C", "C", "C", "C", "C", "C", "C", "C", "C", "C", "C", "C", "C", "C", "C", "C", "C", "C", "C", "C", "C", "C", "C", "C", "C", "C", "C", "C", "C", "C", "C", "C", "C", "C", "C", "C", "C", "C", "C", "C", "C", "C", "C", "C", "C", "C", "C", "C", "C", "C", "C", "C", "C", "C", "C", "C", "C", "C", "C", "C", "C", "C", "C", "C", "C", "C", "C", "C", "C", "C", "C", "C", "C", "C", "C", "C", "C", "C", "C", "C", "C", "C", "C", "C", "C", "Pb", "Pb", "Pb", "Pb", "Pb", "Pb", "Pb", "Pb", "Pb", "Pb", "Pb", "Pb", "Pb"], "cartesian_positions_angstrom": [[-3.412, 3.924, -8.73], [-0.014, 4.171, -8.705], [3.368, 3.934, -8.7], [1.265, 1.838, -6.902], [-0.005, 2.62, -6.901], [-1.278, 1.844, -6.9], [-2.546, 2.638, -6.892], [2.537, 2.622, -6.884], [-1.241, 5.374, -6.87], [1.237, 5.39, -6.861], [-0.006, 6.191, -6.841], [-2.525, 3.577, -5.672], [1.256, 4.429, -5.671], [2.518, 3.568, -5.666], [-0.012, 0.04, -5.671], [3.763, 4.46, -5.674], [0.003, 3.555, -5.668], [-1.253, 4.422, -5.672], [-3.78, 4.452, -5.675], [1.255, 5.345, -4.404], [-1.268, 1.788, -4.403], [-1.256, 5.338, -4.41], [1.258, 1.785, -4.406], [-2.525, 2.672, -4.409], [2.521, 2.662, -4.402], [-0.004, 2.663, -4.402], [-0.003, 6.232, -4.408], [-2.518, 3.561, -3.147], [1.259, 4.451, -3.147], [0.0, 0.0, -3.147], [-1.259, 4.451, -3.147], [0.0, 3.561, -3.147], [-1.259, 0.89, -3.147], [2.518, 3.561, -3.147], [1.259, 0.89, -3.147], [-1.259, 5.341, -1.888], [-2.518, 2.67, -1.888], [1.259, 1.78, -1.888], [0.0, 6.231, -1.888], [1.259, 5.341, -1.888], [0.0, 2.67, -1.888], [-1.259, 1.78, -1.888], [2.518, 2.67, -1.888], [0.0, 0.0, -0.629], [-1.259, 4.451, -0.629], [2.518, 3.561, -0.629], [1.259, 0.89, -0.629], [-2.518, 3.561, -0.629], [1.259, 4.451, -0.629], [0.0, 3.561, -0.629], [-1.259, 0.89, -0.629], [1.259, 1.78, 0.629], [0.0, 6.231, 0.629], [-1.259, 1.78, 0.629], [2.518, 2.67, 0.629], [-1.259, 5.341, 0.629], [-2.518, 2.67, 0.629], [1.259, 5.341, 0.629], [0.0, 2.67, 0.629], [2.518, 3.561, 1.888], [1.259, 0.89, 1.888], [0.0, 3.561, 1.888], [-1.259, 0.89, 1.888], [0.0, 0.0, 1.888], [-1.259, 4.451, 1.888], [-2.518, 3.561, 1.888], [1.259, 4.451, 1.888], [-1.259, 1.78, 3.147], [2.518, 2.67, 3.147], [1.259, 5.341, 3.147], [0.0, 2.67, 3.147], [1.259, 1.78, 3.147], [0.0, 6.231, 3.147], [-1.259, 5.341, 3.147], [-2.518, 2.67, 3.147], [1.261, 4.45, 4.407], [-2.517, 3.562, 4.406], [-1.26, 4.45, 4.408], [-3.78, 4.444, 4.403], [3.773, 4.448, 4.405], [-0.006, 0.0, 4.407], [2.515, 3.565, 4.404], [0.002, 3.571, 4.401], [-0.003, 6.198, 5.668], [-2.515, 2.645, 5.668], [1.261, 5.342, 5.67], [-1.273, 5.349, 5.675], [-1.248, 1.791, 5.671], [1.254, 1.813, 5.668], [2.514, 2.674, 5.673], [-0.002, 2.679, 5.67], [0.017, 0.034, 6.86], [-3.78, 4.403, 6.839], [3.799, 4.406, 6.888], [-2.54, 3.593, 6.869], [2.527, 3.619, 6.901], [-1.284, 4.403, 6.892], [-0.011, 3.618, 6.901], [1.257, 4.403, 6.9], [-0.34, 2.133, 8.712], [-2.095, 5.72, 8.714], [1.295, 5.95, 8.715], [-1.307, 3.917, 11.685], [3.735, 3.919, 11.692], [1.23, 2.127, 13.168], [1.214, 5.672, 13.173], [-1.294, 3.894, 14.826], [3.739, 3.892, 14.828], [1.235, 2.107, 16.46], [1.209, 5.683, 16.497], [-1.294, 3.906, 17.973], [3.726, 3.914, 17.952]]}}, {"contact_face": "(110)", "contact_strains_percent": [0.8, 0.8], "area_angstrom2": 53.8, "formula": "C156Pb23", "electron_barrier_eV": 4.06, "hole_barrier_eV": 1.24, "interface_energy_J_per_m2": 4.17, "k_mesh": [4, 4, 1], "largest_force_eV_per_angstrom": 0.208, "relaxation_settled": true, "thickest_mixed_layer_angstrom": 0.0, "contact_atoms": 23, "contact_atoms_over_3.6_angstrom_from_the_semiconductors": 15, "structure_from_the_learned_potential": {"lattice_angstrom": [[5.035, 3.561, 0.0], [-5.035, 7.121, 0.0], [-0.484, 2.518, 30.677]], "species": ["Pb", "Pb", "Pb", "Pb", "Pb", "Pb", "Pb", "C", "C", "C", "C", "C", "C", "C", "C", "C", "C", "C", "C", "C", "C", "C", "C", "C", "C", "C", "C", "C", "C", "C", "C", "C", "C", "C", "C", "C", "C", "C", "C", "C", "C", "C", "C", "C", "C", "C", "C", "C", "C", "C", "C", "C", "C", "C", "C", "C", "C", "C", "C", "C", "C", "C", "C", "C", "C", "C", "C", "C", "C", "C", "C", "C", "C", "C", "C", "C", "C", "C", "C", "C", "C", "C", "C", "C", "C", "C", "C", "C", "C", "C", "C", "C", "C", "C", "C", "C", "C", "C", "C", "C", "C", "C", "C", "C", "C", "C", "C", "C", "C", "C", "C", "C", "C", "C", "C", "C", "C", "C", "C", "C", "C", "C", "C", "C", "C", "C", "C", "C", "C", "C", "C", "C", "C", "C", "C", "C", "C", "C", "C", "C", "C", "C", "C", "C", "C", "C", "C", "C", "C", "C", "C", "C", "C", "C", "C", "C", "C", "C", "C", "C", "C", "C", "C", "Pb", "Pb", "Pb", "Pb", "Pb", "Pb", "Pb", "Pb", "Pb", "Pb", "Pb", "Pb", "Pb", "Pb", "Pb", "Pb"], "cartesian_positions_angstrom": [[-1.9, 5.593, -12.687], [1.492, 4.323, -12.608], [-0.254, 10.502, -12.633], [-1.267, 2.375, -10.017], [2.511, 2.066, -10.0], [0.038, 5.673, -9.949], [-3.778, 5.908, -9.922], [1.237, 4.391, -8.174], [2.514, 3.607, -8.17], [0.022, 0.068, -8.169], [3.782, 4.41, -8.176], [-2.494, 3.607, -8.175], [-1.284, 7.962, -8.17], [1.266, 7.953, -8.147], [-0.011, 7.174, -8.158], [-0.013, 3.591, -8.129], [-1.245, 4.415, -8.126], [-3.763, 7.985, -8.116], [-2.534, 7.153, -8.11], [2.521, 6.215, -6.957], [1.252, 5.355, -6.951], [-0.001, 9.78, -6.952], [-1.268, 8.916, -6.951], [1.259, 8.903, -6.923], [2.516, 2.674, -6.924], [3.774, 5.342, -6.935], [1.263, 1.806, -6.924], [-1.258, 5.36, -6.927], [-0.007, 2.65, -6.932], [-0.007, 6.234, -6.928], [-2.518, 6.205, -6.916], [-2.51, 3.55, -5.674], [0.005, 0.001, -5.671], [1.255, 4.454, -5.668], [3.776, 4.451, -5.67], [-3.769, 8.016, -5.66], [1.263, 8.007, -5.663], [-1.257, 8.018, -5.668], [0.003, 7.121, -5.662], [-1.254, 4.455, -5.659], [2.518, 3.565, -5.664], [-2.516, 7.122, -5.657], [-0.002, 3.558, -5.66], [-0.0, 9.791, -4.409], [1.258, 1.78, -4.405], [1.26, 5.345, -4.407], [-3.778, 5.337, -4.406], [0.002, 2.672, -4.405], [2.521, 6.233, -4.403], [-1.26, 5.338, -4.398], [-1.256, 1.78, -4.405], [-1.263, 8.904, -4.405], [-0.004, 6.23, -4.407], [2.514, 2.674, -4.404], [-2.518, 6.229, -4.401], [-2.518, 7.121, -3.147], [1.259, 8.011, -3.147], [2.518, 3.561, -3.147], [-3.777, 8.011, -3.147], [0.0, 3.561, -3.147], [3.777, 4.451, -3.147], [0.0, 7.121, -3.147], [-1.259, 4.451, -3.147], [0.0, 0.0, -3.147], [-1.259, 8.011, -3.147], [-2.518, 3.561, -3.147], [1.259, 4.451, -3.147], [-1.259, 8.902, -1.888], [-2.518, 6.231, -1.888], [3.777, 5.341, -1.888], [2.518, 2.67, -1.888], [1.259, 5.341, -1.888], [0.0, 2.67, -1.888], [-3.777, 5.341, -1.888], [0.0, 6.231, -1.888], [1.259, 1.78, -1.888], [0.0, 9.792, -1.888], [-1.259, 5.341, -1.888], [2.518, 6.231, -1.888], [0.0, 0.0, -0.629], [-1.259, 8.011, -0.629], [0.0, 3.561, -0.629], [3.777, 4.451, -0.629], [-2.518, 3.561, -0.629], [1.259, 4.451, -0.629], [-2.518, 7.121, -0.629], [1.259, 8.011, -0.629], [2.518, 3.561, -0.629], [1.259, 0.89, -0.629], [0.0, 7.121, -0.629], [-1.259, 4.451, -0.629], [1.259, 1.78, 0.629], [0.0, 9.792, 0.629], [1.259, 5.341, 0.629], [0.0, 2.67, 0.629], [-1.259, 5.341, 0.629], [2.518, 6.231, 0.629], [-1.259, 8.902, 0.629], [-2.518, 6.231, 0.629], [-1.259, 1.78, 0.629], [2.518, 2.67, 0.629], [-3.777, 5.341, 0.629], [0.0, 6.231, 0.629], [2.518, 3.561, 1.888], [1.259, 0.89, 1.888], [-2.518, 3.561, 1.888], [1.259, 4.451, 1.888], [0.0, 7.121, 1.888], [-1.259, 4.451, 1.888], [0.0, 0.0, 1.888], [-1.259, 8.011, 1.888], [0.0, 3.561, 1.888], [3.777, 4.451, 1.888], [-2.518, 7.121, 1.888], [1.259, 8.011, 1.888], [-1.259, 1.78, 3.147], [2.518, 2.67, 3.147], [-1.259, 5.341, 3.147], [2.518, 6.231, 3.147], [-3.777, 5.341, 3.147], [0.0, 6.231, 3.147], [1.259, 1.78, 3.147], [0.0, 9.792, 3.147], [1.259, 5.341, 3.147], [0.0, 2.67, 3.147], [-1.259, 8.902, 3.147], [-2.518, 6.231, 3.147], [2.518, 3.558, 4.401], [-0.002, 7.12, 4.403], [-0.0, 0.001, 4.405], [1.259, 4.451, 4.403], [-2.517, 3.564, 4.405], [-1.256, 8.011, 4.409], [1.257, 8.014, 4.408], [-1.26, 4.45, 4.408], [3.776, 4.456, 4.411], [-0.0, 3.558, 4.411], [-3.779, 8.01, 4.407], [-2.518, 7.119, 4.414], [2.516, 2.643, 5.662], [1.265, 5.37, 5.66], [1.258, 1.779, 5.67], [-0.001, 6.211, 5.669], [-1.254, 8.925, 5.67], [2.517, 6.239, 5.667], [-1.254, 5.343, 5.674], [-0.001, 9.791, 5.671], [0.007, 2.66, 5.688], [-3.779, 5.354, 5.69], [-1.263, 1.8, 5.69], [-2.511, 6.217, 5.692], [2.503, 3.594, 6.839], [1.273, 4.422, 6.838], [-0.015, 7.16, 6.864], [-1.247, 7.976, 6.863], [0.022, 3.626, 6.898], [-0.009, 0.052, 6.898], [3.754, 4.392, 6.902], [-1.256, 4.395, 6.895], [-3.773, 7.962, 6.904], [-2.499, 7.177, 6.907], [-2.529, 3.611, 6.903], [1.237, 7.962, 6.914], [1.301, 2.397, 8.67], [2.481, 5.618, 8.674], [-1.311, 5.883, 8.721], [0.063, 9.245, 8.734], [-0.644, 2.188, 11.402], [-2.366, 7.969, 11.294], [1.034, 7.102, 11.314], [1.844, 4.0, 12.891], [0.106, 9.911, 13.001], [-1.459, 5.147, 12.954], [-0.676, 2.19, 14.722], [-2.394, 8.132, 14.638], [1.012, 6.966, 14.691], [1.837, 3.956, 16.39], [0.12, 9.908, 16.536], [-1.56, 5.214, 16.406]]}, "structure_relaxed_in_r2scan": {"lattice_angstrom": [[5.035, 3.561, 0.0], [-5.035, 7.121, 0.0], [-0.405, 2.596, 30.973]], "species": ["Pb", "Pb", "Pb", "Pb", "Pb", "Pb", "Pb", "C", "C", "C", "C", "C", "C", "C", "C", "C", "C", "C", "C", "C", "C", "C", "C", "C", "C", "C", "C", "C", "C", "C", "C", "C", "C", "C", "C", "C", "C", "C", "C", "C", "C", "C", "C", "C", "C", "C", "C", "C", "C", "C", "C", "C", "C", "C", "C", "C", "C", "C", "C", "C", "C", "C", "C", "C", "C", "C", "C", "C", "C", "C", "C", "C", "C", "C", "C", "C", "C", "C", "C", "C", "C", "C", "C", "C", "C", "C", "C", "C", "C", "C", "C", "C", "C", "C", "C", "C", "C", "C", "C", "C", "C", "C", "C", "C", "C", "C", "C", "C", "C", "C", "C", "C", "C", "C", "C", "C", "C", "C", "C", "C", "C", "C", "C", "C", "C", "C", "C", "C", "C", "C", "C", "C", "C", "C", "C", "C", "C", "C", "C", "C", "C", "C", "C", "C", "C", "C", "C", "C", "C", "C", "C", "C", "C", "C", "C", "C", "C", "C", "C", "C", "C", "C", "C", "Pb", "Pb", "Pb", "Pb", "Pb", "Pb", "Pb", "Pb", "Pb", "Pb", "Pb", "Pb", "Pb", "Pb", "Pb", "Pb"], "cartesian_positions_angstrom": [[-1.973, 5.506, -12.854], [1.511, 4.371, -12.888], [-0.326, 10.232, -12.935], [-1.339, 2.39, -9.976], [2.59, 2.063, -9.965], [0.105, 5.632, -9.94], [-3.846, 5.941, -9.921], [1.236, 4.392, -8.162], [2.512, 3.608, -8.16], [0.023, 0.063, -8.162], [3.78, 4.404, -8.163], [-2.492, 3.612, -8.164], [-1.283, 7.955, -8.165], [1.267, 7.958, -8.15], [-0.006, 7.172, -8.15], [-0.009, 3.603, -8.09], [-1.246, 4.394, -8.096], [-3.768, 7.969, -8.083], [-2.532, 7.172, -8.095], [2.524, 6.214, -6.944], [1.259, 5.354, -6.942], [0.004, 9.778, -6.944], [-1.26, 8.918, -6.947], [1.261, 8.897, -6.928], [2.516, 2.674, -6.932], [3.78, 5.332, -6.933], [1.262, 1.809, -6.922], [-1.254, 5.368, -6.93], [-0.005, 2.639, -6.928], [0.0, 6.232, -6.929], [-2.52, 6.202, -6.924], [-2.522, 3.56, -5.67], [-0.0, -0.0, -5.671], [1.257, 4.448, -5.673], [3.774, 4.446, -5.662], [-3.775, 8.007, -5.658], [1.254, 8.007, -5.661], [-1.261, 8.015, -5.671], [-0.003, 7.125, -5.662], [-1.261, 4.443, -5.666], [2.519, 3.564, -5.664], [-2.516, 7.124, -5.662], [-0.002, 3.562, -5.665], [0.003, 9.79, -4.408], [1.258, 1.784, -4.403], [1.259, 5.339, -4.41], [-3.773, 5.342, -4.406], [-0.002, 2.67, -4.404], [2.516, 6.229, -4.408], [-1.256, 5.339, -4.408], [-1.26, 1.781, -4.406], [-1.258, 8.905, -4.408], [0.0, 6.23, -4.406], [2.517, 2.671, -4.406], [-2.513, 6.228, -4.404], [-2.518, 7.121, -3.147], [1.259, 8.011, -3.147], [2.518, 3.561, -3.147], [-3.777, 8.011, -3.147], [0.0, 3.561, -3.147], [3.777, 4.451, -3.147], [0.0, 7.121, -3.147], [-1.259, 4.451, -3.147], [0.0, 0.0, -3.147], [-1.259, 8.011, -3.147], [-2.518, 3.561, -3.147], [1.259, 4.451, -3.147], [-1.259, 8.902, -1.888], [-2.518, 6.231, -1.888], [3.777, 5.341, -1.888], [2.518, 2.67, -1.888], [1.259, 5.341, -1.888], [0.0, 2.67, -1.888], [-3.777, 5.341, -1.888], [0.0, 6.231, -1.888], [1.259, 1.78, -1.888], [0.0, 9.792, -1.888], [-1.259, 5.341, -1.888], [2.518, 6.231, -1.888], [0.0, 0.0, -0.629], [-1.259, 8.011, -0.629], [0.0, 3.561, -0.629], [3.777, 4.451, -0.629], [-2.518, 3.561, -0.629], [1.259, 4.451, -0.629], [-2.518, 7.121, -0.629], [1.259, 8.011, -0.629], [2.518, 3.561, -0.629], [1.259, 0.89, -0.629], [0.0, 7.121, -0.629], [-1.259, 4.451, -0.629], [1.259, 1.78, 0.629], [0.0, 9.792, 0.629], [1.259, 5.341, 0.629], [0.0, 2.67, 0.629], [-1.259, 5.341, 0.629], [2.518, 6.231, 0.629], [-1.259, 8.902, 0.629], [-2.518, 6.231, 0.629], [-1.259, 1.78, 0.629], [2.518, 2.67, 0.629], [-3.777, 5.341, 0.629], [0.0, 6.231, 0.629], [2.518, 3.561, 1.888], [1.259, 0.89, 1.888], [-2.518, 3.561, 1.888], [1.259, 4.451, 1.888], [0.0, 7.121, 1.888], [-1.259, 4.451, 1.888], [0.0, 0.0, 1.888], [-1.259, 8.011, 1.888], [0.0, 3.561, 1.888], [3.777, 4.451, 1.888], [-2.518, 7.121, 1.888], [1.259, 8.011, 1.888], [-1.259, 1.78, 3.147], [2.518, 2.67, 3.147], [-1.259, 5.341, 3.147], [2.518, 6.231, 3.147], [-3.777, 5.341, 3.147], [0.0, 6.231, 3.147], [1.259, 1.78, 3.147], [0.0, 9.792, 3.147], [1.259, 5.341, 3.147], [0.0, 2.67, 3.147], [-1.259, 8.902, 3.147], [-2.518, 6.231, 3.147], [2.52, 3.564, 4.403], [0.004, 7.125, 4.407], [0.005, 0.004, 4.403], [1.262, 4.448, 4.404], [-2.513, 3.566, 4.403], [-1.254, 8.005, 4.405], [1.262, 8.012, 4.412], [-1.256, 4.446, 4.402], [3.78, 4.45, 4.411], [0.004, 3.561, 4.411], [-3.776, 8.008, 4.404], [-2.515, 7.122, 4.411], [2.519, 2.641, 5.665], [1.268, 5.373, 5.665], [1.264, 1.778, 5.671], [-0.002, 6.202, 5.671], [-1.25, 8.929, 5.669], [2.524, 6.235, 5.67], [-1.254, 5.337, 5.672], [0.003, 9.794, 5.673], [0.006, 2.656, 5.685], [-3.774, 5.356, 5.685], [-1.256, 1.793, 5.685], [-2.511, 6.217, 5.684], [2.509, 3.608, 6.826], [1.273, 4.406, 6.828], [-0.009, 7.174, 6.835], [-1.247, 7.96, 6.836], [0.027, 3.622, 6.903], [-0.0, 0.049, 6.895], [3.756, 4.388, 6.902], [-1.251, 4.402, 6.894], [-3.768, 7.961, 6.896], [-2.493, 7.174, 6.904], [-2.521, 3.612, 6.894], [1.237, 7.958, 6.906], [1.208, 2.388, 8.681], [2.579, 5.625, 8.675], [-1.383, 5.944, 8.709], [0.107, 9.188, 8.711], [-0.668, 2.205, 11.614], [-2.378, 8.1, 11.638], [0.955, 6.894, 11.599], [1.839, 3.985, 13.121], [0.17, 9.896, 13.107], [-1.555, 5.103, 13.083], [-0.694, 2.193, 14.838], [-2.345, 8.11, 14.873], [0.99, 6.912, 14.848], [1.811, 3.909, 16.563], [0.165, 9.887, 16.573], [-1.49, 5.197, 16.584]]}}, {"contact_face": "(100)", "contact_strains_percent": [0.8, -5.0], "area_angstrom2": 35.9, "formula": "C96Pb16", "electron_barrier_eV": 3.92, "hole_barrier_eV": 1.38, "interface_energy_J_per_m2": 4.56, "rough_electron_barriers_at_the_semiconductors_upper_and_lower_faces_from_the_field_in_its_middle_eV": [3.82, 4.01], "k_mesh": [6, 4, 1], "largest_force_eV_per_angstrom": 0.274, "relaxation_settled": true, "thickest_mixed_layer_angstrom": 0.0, "contact_atoms": 16, "contact_atoms_over_3.6_angstrom_from_the_semiconductors": 12, "structure_from_the_learned_potential": {"lattice_angstrom": [[-5.035, 0.0, 0.0], [-2.518, -7.121, 0.0], [-0.836, -0.451, 30.666]], "species": ["Pb", "Pb", "Pb", "Pb", "Pb", "C", "C", "C", "C", "C", "C", "C", "C", "C", "C", "C", "C", "C", "C", "C", "C", "C", "C", "C", "C", "C", "C", "C", "C", "C", "C", "C", "C", "C", "C", "C", "C", "C", "C", "C", "C", "C", "C", "C", "C", "C", "C", "C", "C", "C", "C", "C", "C", "C", "C", "C", "C", "C", "C", "C", "C", "C", "C", "C", "C", "C", "C", "C", "C", "C", "C", "C", "C", "C", "C", "C", "C", "C", "C", "C", "C", "C", "C", "C", "C", "C", "C", "C", "C", "C", "C", "C", "C", "C", "C", "C", "C", "C", "C", "C", "C", "Pb", "Pb", "Pb", "Pb", "Pb", "Pb", "Pb", "Pb", "Pb", "Pb", "Pb"], "cartesian_positions_angstrom": [[-3.184, -0.162, -11.477], [-5.587, -2.514, -11.472], [-3.121, -4.894, -11.441], [-2.578, -2.965, -8.668], [-3.719, -6.826, -8.667], [-3.758, -1.708, -6.944], [-5.054, -0.959, -6.941], [-2.499, -0.912, -6.87], [-1.276, -1.756, -6.869], [-3.776, -5.304, -6.862], [-2.519, -4.488, -6.864], [-5.046, -4.565, -6.776], [-6.288, -5.231, -6.783], [-5.033, -3.519, -5.69], [-0.003, -0.007, -5.691], [-6.3, -6.271, -5.692], [-3.776, -2.661, -5.691], [-5.034, -7.105, -5.669], [-1.263, -2.685, -5.67], [-2.524, -3.543, -5.657], [-3.773, -6.246, -5.657], [-3.781, -1.775, -4.413], [-5.036, -4.452, -4.408], [-6.3, -5.339, -4.409], [-5.041, -0.894, -4.412], [-2.522, -0.889, -4.404], [-2.522, -4.447, -4.401], [-3.775, -5.342, -4.4], [-1.263, -1.782, -4.403], [-5.036, -3.561, -3.147], [-6.294, -6.231, -3.147], [-2.518, -3.561, -3.147], [-3.777, -6.231, -3.147], [-2.518, 0.0, -3.147], [-3.777, -2.67, -3.147], [0.0, 0.0, -3.147], [-1.259, -2.67, -3.147], [-3.777, -1.78, -1.888], [-5.036, -4.451, -1.888], [-1.259, -1.78, -1.888], [-2.518, -4.451, -1.888], [-3.777, -5.341, -1.888], [-2.518, -0.89, -1.888], [-6.294, -5.341, -1.888], [-5.036, -0.89, -1.888], [-2.518, 0.0, -0.629], [-3.777, -2.67, -0.629], [0.0, 0.0, -0.629], [-1.259, -2.67, -0.629], [-2.518, -3.561, -0.629], [-3.777, -6.231, -0.629], [-5.036, -3.561, -0.629], [-6.294, -6.231, -0.629], [-3.777, -5.341, 0.629], [-2.518, -0.89, 0.629], [-6.294, -5.341, 0.629], [-5.036, -0.89, 0.629], [-1.259, -1.78, 0.629], [-2.518, -4.451, 0.629], [-3.777, -1.78, 0.629], [-5.036, -4.451, 0.629], [-2.518, -3.561, 1.888], [-3.777, -6.231, 1.888], [-5.036, -3.561, 1.888], [-6.294, -6.231, 1.888], [0.0, 0.0, 1.888], [-1.259, -2.67, 1.888], [-2.518, 0.0, 1.888], [-3.777, -2.67, 1.888], [-1.259, -1.78, 3.147], [-2.518, -4.451, 3.147], [-3.777, -1.78, 3.147], [-5.036, -4.451, 3.147], [-6.294, -5.341, 3.147], [-5.036, -0.89, 3.147], [-3.777, -5.341, 3.147], [-2.518, -0.89, 3.147], [-3.773, -2.668, 4.4], [-6.297, -6.235, 4.401], [-3.78, -6.233, 4.403], [-2.523, -7.122, 4.407], [-1.257, -2.676, 4.407], [-2.517, -3.559, 4.409], [-5.034, -7.123, 4.407], [-5.031, -3.557, 4.41], [-3.776, -1.764, 5.658], [-3.778, -5.342, 5.671], [-5.037, -0.905, 5.675], [-2.527, -4.459, 5.675], [-2.517, -0.904, 5.675], [-5.027, -4.459, 5.674], [-6.294, -5.296, 5.684], [-1.26, -1.768, 5.711], [-6.294, -6.323, 6.739], [-1.256, -2.807, 6.828], [-3.774, -2.667, 6.863], [-7.534, -7.062, 6.889], [-5.055, -7.06, 6.889], [-3.775, -6.276, 6.895], [-2.531, -3.503, 6.912], [-5.017, -3.5, 6.913], [-3.759, -4.76, 8.686], [-3.783, -1.095, 8.694], [-1.41, -0.585, 11.445], [-6.442, -5.386, 11.447], [-3.959, -2.988, 11.604], [-1.425, -2.969, 14.007], [-3.944, -0.562, 13.981], [-3.936, -5.38, 13.988], [-3.937, -2.97, 16.705], [-1.459, -0.612, 16.706], [-6.47, -5.346, 16.71]]}, "structure_relaxed_in_r2scan": {"lattice_angstrom": [[-5.035, 0.0, 0.0], [-2.518, -7.121, 0.0], [-0.747, -0.449, 30.517]], "species": ["Pb", "Pb", "Pb", "Pb", "Pb", "C", "C", "C", "C", "C", "C", "C", "C", "C", "C", "C", "C", "C", "C", "C", "C", "C", "C", "C", "C", "C", "C", "C", "C", "C", "C", "C", "C", "C", "C", "C", "C", "C", "C", "C", "C", "C", "C", "C", "C", "C", "C", "C", "C", "C", "C", "C", "C", "C", "C", "C", "C", "C", "C", "C", "C", "C", "C", "C", "C", "C", "C", "C", "C", "C", "C", "C", "C", "C", "C", "C", "C", "C", "C", "C", "C", "C", "C", "C", "C", "C", "C", "C", "C", "C", "C", "C", "C", "C", "C", "C", "C", "C", "C", "C", "C", "Pb", "Pb", "Pb", "Pb", "Pb", "Pb", "Pb", "Pb", "Pb", "Pb", "Pb"], "cartesian_positions_angstrom": [[-3.214, -0.189, -11.468], [-5.596, -2.496, -11.427], [-3.126, -4.862, -11.428], [-2.583, -2.971, -8.647], [-3.718, -6.808, -8.658], [-3.758, -1.692, -6.923], [-5.054, -0.954, -6.937], [-2.494, -0.905, -6.872], [-1.275, -1.748, -6.87], [-3.791, -5.288, -6.84], [-2.522, -4.505, -6.837], [-5.052, -4.552, -6.79], [-6.297, -5.238, -6.794], [-5.038, -3.51, -5.7], [-0.011, -0.01, -5.69], [-6.304, -6.273, -5.698], [-3.774, -2.654, -5.691], [-5.038, -7.105, -5.669], [-1.269, -2.673, -5.671], [-2.525, -3.536, -5.657], [-3.778, -6.252, -5.656], [-3.777, -1.774, -4.409], [-5.038, -4.449, -4.41], [-6.3, -5.337, -4.407], [-5.036, -0.895, -4.41], [-2.52, -0.889, -4.406], [-2.526, -4.452, -4.403], [-3.782, -5.34, -4.4], [-1.262, -1.776, -4.401], [-5.036, -3.561, -3.147], [-6.294, -6.231, -3.147], [-2.518, -3.561, -3.147], [-3.777, -6.231, -3.147], [-2.518, 0.0, -3.147], [-3.777, -2.67, -3.147], [0.0, 0.0, -3.147], [-1.259, -2.67, -3.147], [-3.777, -1.78, -1.888], [-5.036, -4.451, -1.888], [-1.259, -1.78, -1.888], [-2.518, -4.451, -1.888], [-3.777, -5.341, -1.888], [-2.518, -0.89, -1.888], [-6.294, -5.341, -1.888], [-5.036, -0.89, -1.888], [-2.518, 0.0, -0.629], [-3.777, -2.67, -0.629], [0.0, 0.0, -0.629], [-1.259, -2.67, -0.629], [-2.518, -3.561, -0.629], [-3.777, -6.231, -0.629], [-5.036, -3.561, -0.629], [-6.294, -6.231, -0.629], [-3.777, -5.341, 0.629], [-2.518, -0.89, 0.629], [-6.294, -5.341, 0.629], [-5.036, -0.89, 0.629], [-1.259, -1.78, 0.629], [-2.518, -4.451, 0.629], [-3.777, -1.78, 0.629], [-5.036, -4.451, 0.629], [-2.518, -3.561, 1.888], [-3.777, -6.231, 1.888], [-5.036, -3.561, 1.888], [-6.294, -6.231, 1.888], [0.0, 0.0, 1.888], [-1.259, -2.67, 1.888], [-2.518, 0.0, 1.888], [-3.777, -2.67, 1.888], [-1.259, -1.78, 3.147], [-2.518, -4.451, 3.147], [-3.777, -1.78, 3.147], [-5.036, -4.451, 3.147], [-6.294, -5.341, 3.147], [-5.036, -0.89, 3.147], [-3.777, -5.341, 3.147], [-2.518, -0.89, 3.147], [-3.78, -2.67, 4.399], [-6.295, -6.232, 4.404], [-3.781, -6.225, 4.406], [-2.524, -7.113, 4.406], [-1.26, -2.681, 4.407], [-2.521, -3.557, 4.407], [-5.034, -7.118, 4.408], [-5.036, -3.561, 4.411], [-3.779, -1.761, 5.65], [-3.784, -5.336, 5.677], [-5.038, -0.906, 5.669], [-2.536, -4.447, 5.68], [-2.518, -0.909, 5.67], [-5.035, -4.453, 5.683], [-6.305, -5.287, 5.694], [-1.259, -1.772, 5.708], [-6.296, -6.323, 6.754], [-1.265, -2.804, 6.828], [-3.784, -2.661, 6.847], [-7.537, -7.062, 6.871], [-5.06, -7.064, 6.874], [-3.781, -6.283, 6.883], [-2.544, -3.499, 6.927], [-5.026, -3.496, 6.927], [-3.775, -4.787, 8.654], [-3.775, -1.088, 8.668], [-1.409, -0.655, 11.475], [-6.435, -5.44, 11.38], [-3.94, -3.042, 11.571], [-1.438, -2.982, 14.058], [-3.938, -0.547, 13.883], [-3.97, -5.347, 13.923], [-3.954, -2.923, 16.57], [-1.456, -0.62, 16.609], [-6.486, -5.328, 16.622]]}}], "run_times": ["structure search with the learned potential PET-MAD, 3 runs (112 to 179 atoms): 860 to 1,243 s each on 16 vCPUs (AMD EPYC).", "r²SCAN relaxation in our DFT code, 3 runs (112 to 179 atoms): 102 to 148 s each on 16 vCPUs (AMD EPYC).", "r²SCAN single point in our DFT code (112 atoms): 165 s on 16 vCPUs (AMD EPYC).", "r²SCAN single point in our DFT code, 2 runs (112 to 179 atoms): 49 to 133 s each on 16 vCPUs (AMD EPYC, Intel Xeon)."]}